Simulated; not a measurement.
{"material": "ScCo2Si2", "structure_type": "ThCr2Si2 type", "space_group": "I4/mmm (139)", "method": "Plane-wave PAW DFT, on a perfect, fully ordered crystal. r²SCAN, PBEsol and RPBE each relaxed it at 0 K within its space group, and searched its primitive cell for a lower electronic or magnetic state. Each keeps its own lattice. The main method is r²SCAN, whose lattice and moments any further method takes, with no such search. Spin–orbit coupling is left out unless it's named. The linearised Boltzmann equation was solved with harmonic phonons and their couplings from density-functional perturbation theory. It leaves out thermal expansion, anharmonicity, defects, and scattering by other electrons or by spins. A mean resistivity is that of the mean conductivity. A mean free path is the Fermi surface's ρλ over the resistivity, unless it's weighted by the current.", "lab_check": "This method missed its lab check. At room temperature the main method differed from the measured phonon-limited resistivities of 10 compounds by a factor of 1.6 on average (7 too low). Studies of one compound can differ by 70%. It differed from 16 less certain values, most of which include defects' resistance, by a factor of 1.9 on average (15 too low).", "conventional_cell_by_method": {"r²SCAN": {"a_A": 3.7463, "c_A": 9.5402}, "PBEsol": {"a_A": 3.7281, "c_A": 9.5288}, "RPBE": {"a_A": 3.8, "c_A": 9.6755}}, "primitive_cell_in_r²SCAN": {"vectors_A": [[-1.8732, 1.8732, 4.7701], [1.8732, -1.8732, 4.7701], [1.8732, 1.8732, -4.7701]], "fractional_sites": [["Sc", 0.0, 0.0, 0.0], ["Co", 0.75, 0.25, 0.5], ["Co", 0.25, 0.75, 0.5], ["Si", 0.6247, 0.6247, 0.0], ["Si", 0.3753, 0.3753, 0.0]]}, "by_method": {"r²SCAN": {"resistivity_uohm_cm": {"295 K": {"along a": 18.7, "along c": 9.01, "mean": 13.8}, "373 K": {"along a": 24.8, "along c": 11.9, "mean": 18.2}, "673 K": {"along a": 46.7, "along c": 22.2, "mean": 34.2}}, "at_295_K": {"mean_free_path_nm": {"along a": 9.5, "along c": 11.6}, "current_weighted_mean_free_path_nm": {"along a": 10.8, "along c": 11.9}}, "on_the_0_K_Fermi_surface": {"electron_phonon_coupling": 0.203, "transport_coupling": {"along a": 0.222, "along c": 0.225}, "log_mean_phonon_meV": 26.7, "squared_plasma_energy_eV2": {"along a": 12.5, "along c": 26.4}}}, "PBEsol": {"resistivity_uohm_cm": {"295 K": {"along a": 22.6, "along c": 10.5, "mean": 16.3}, "373 K": {"along a": 29.1, "along c": 13.6, "mean": 21.1}, "673 K": {"along a": 52.1, "along c": 24.6, "mean": 38.0}}, "at_295_K": {"mean_free_path_nm": {"along a": 7.54, "along c": 9.62}, "current_weighted_mean_free_path_nm": {"along a": 8.85, "along c": 9.94}}, "on_the_0_K_Fermi_surface": {"electron_phonon_coupling": 0.232, "transport_coupling": {"along a": 0.265, "along c": 0.259}, "log_mean_phonon_meV": 26.2, "squared_plasma_energy_eV2": {"along a": 11.5, "along c": 24.3}}}, "RPBE": {"resistivity_uohm_cm": {"295 K": {"along a": 24.1, "along c": 11.3, "mean": 17.5}, "373 K": {"along a": 31.1, "along c": 14.7, "mean": 22.7}, "673 K": {"along a": 56.1, "along c": 26.8, "mean": 41.1}}, "at_295_K": {"mean_free_path_nm": {"along a": 7.36, "along c": 9.32}, "current_weighted_mean_free_path_nm": {"along a": 8.62, "along c": 9.61}}, "on_the_0_K_Fermi_surface": {"electron_phonon_coupling": 0.221, "transport_coupling": {"along a": 0.246, "along c": 0.243}, "log_mean_phonon_meV": 25.2, "squared_plasma_energy_eV2": {"along a": 10.6, "along c": 22.2}}}}, "mean_resistivity_at_295_K": {"range_across_methods_as_percent_of_their_mean": 23.0, "over_copper's_in_the_same_functional": {"r²SCAN": 8.31, "PBEsol": 10.1, "RPBE": 9.39}}, "convergence_in_r²SCAN_at_295_K": {"meshes": {"electrons": [20, 20, 20], "phonons": [4, 4, 4], "scattering": [16, 16, 16]}, "compared_with": "only a scattering mesh of half the divisions", "largest_change_of_the_resistivity_along_an_axis_percent": 0.3}, "run_times": ["r²SCAN relaxation of the crystal, with a search for lower electronic states, in the DFT code (5 atoms): 247 s on 32 vCPUs (AMD EPYC).", "PBEsol relaxation of the crystal, with a search for lower electronic states, in the DFT code (5 atoms): 120 s on 32 vCPUs (AMD EPYC).", "RPBE relaxation of the crystal, with a search for lower electronic states, in the DFT code (5 atoms): 186 s on 32 vCPUs (AMD EPYC).", "r²SCAN phonons and phonon-limited resistivity, in the DFT code, 2 runs (5 atoms): 885 to 1,074 s each on 32 vCPUs (AMD EPYC).", "PBEsol phonons and phonon-limited resistivity, in the DFT code, 2 runs (5 atoms): 633 to 1,022 s each on 32 vCPUs (AMD EPYC, Intel Xeon).", "RPBE phonons and phonon-limited resistivity, in the DFT code, 2 runs (5 atoms): 627 to 815 s each on 32 vCPUs (AMD EPYC)."]}